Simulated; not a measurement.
{"formula": "Mn3FeRh4", "space_group": "Pmmm", "property": "altermagnetism and spin splitting", "method": {"name": "r²SCAN", "program": "dft", "known_error": "Its classing of a given order agreed with a second analysis for all 137 antiferromagnets in our tests, so it is as sure as the calculated order and structure."}, "notes": ["These values belong to the calculated collinear order, which may well not be the real one, and another order would have others.", "The remaining notes are on the crystal's structure and ground state.", "r²SCAN puts the magnetic metals Cr, Fe and Co too low in energy beside many of their compounds, so one that has been made can seem unstable, most of all where that element is among its competing phases.", "r²SCAN can give a metal moments that are too large, or that the real one lacks, and can choose the wrong order.", "r²SCAN's large moments on Mn made several metals' volumes over 5% too large in our tests."], "caution": "The crystal's structure or ground state is in some doubt; see the notes after the results.", "structure": {"cell": {"a": 3.065, "b": 4.252, "c": 8.525}, "sites": [["Mn", "1a", 0, 0, 0], ["Mn", "2r", 0, 0.5, 0.2494], ["Fe", "1c", 0, 0, 0.5], ["Rh", "1f", 0.5, 0.5, 0], ["Rh", "1h", 0.5, 0.5, 0.5], ["Rh", "2s", 0.5, 0, 0.2552]], "relaxed_in": "r²SCAN", "starting_structure": "a calculated one from the Alexandria database"}, "values": {"is_altermagnet": false, "largest_spin_moment_within_a_sphere_μB": 3.92}, "ground_state": {"method": "r²SCAN", "program": "dft", "energy_above_hull_meV_per_atom": 1, "magnetic_order": "antiferromagnetic"}, "notes_on_the_results": {"notes": ["In the calculated order, spins are opposed in half of the Mn1–Mn2 pairs at 3.01 Å and in none of the Fe–Mn2 pairs at 3.01 Å. An element's sites are numbered as they come in the structure. The real crystal's pattern can be another.", "It isn't an altermagnet, since a translation takes one spin's atoms to the other's, which makes the two spins' bands the same at every k-point. None of the orders that were searched is one.", "The remaining notes are on the crystal's structure and ground state.", "In its magnetic order, a distortion shifts atoms by up to 0.02 Å, which is averaged out in the structure that is given.", "The ground state leaves out spin–orbit coupling, which is strong on Rh, and can change or remove the moments, and with them the order and any gap."]}}